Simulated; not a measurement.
{"formula": "Cu2CdGeS4", "space_group": "I-42m", "property": "Seebeck coefficient against doping and temperature", "of": {"carriers": "electrons"}, "method": {"name": "Boltzmann equation at a constant relaxation time, on HSE06's bands with spin–orbit coupling, as our own script fitted them to its levels and r²SCAN's", "program": "The DFT code and BoltzTraP2 26.3.1", "known_error": "In our tests on 16 doped crystals with gaps under 1 eV in r²SCAN, it missed 66 measured coefficients by 20 μV/K in the median, and nine in ten by under 70."}, "notes": ["BoltzTraP2 interpolated the bands from 171 k-points that symmetry leaves distinct, and misses further points near the edges by about 2 meV.", "Each mass is that of one parabolic band with as many electrons and the same conductivity or Seebeck coefficient.", "The values without an axis are for grains of all orientations side by side.", "While one sign of carrier conducts, the coefficient depends on how the relaxation time changes with energy, and not on its length. The second set of values has scattering in proportion to the density of states, which in doped crystals missed measurements by more, nearly always falling short, and sometimes had the wrong sign.", "Doping only moves the Fermi level in the static crystal's bands, which is crude at 10²¹ per cm³. Phonon drag and polarons are left out, and whether the crystal can be so doped or so heated isn't calculated.", "The remaining notes are on the crystal's structure and ground state.", "r²SCAN puts Cu's and Ag's filled d levels too high, so such a compound's gap is typically 0.6 to 1.1 eV too narrow, and can close."], "caution": "Some of these results are doubtful; see the notes after them.", "structure": {"cell": {"a": 5.495, "c": 10.474}, "sites": [["Cu", "4d", 0, 0.5, 0.25], ["Cd", "2a", 0, 0, 0], ["Ge", "2b", 0, 0, 0.5], ["S", "8i", 0.2267, 0.2267, 0.3663]], "relaxed_in": "r²SCAN", "starting_structure": "a calculated one from the Alexandria database"}, "values": {"net_doping_per_cm3": [1e+18, 1e+19, 1e+20, 1e+21], "seebeck_coefficient_microvolt_per_K": {"300 K": [-276, -109, -30, null], "600 K": [-368, -184, -64, null], "900 K": [-429, -239, -102, null]}, "seebeck_coefficient_with_scattering_by_density_of_states_microvolt_per_K": {"300 K": [-224, -70, -8, null], "600 K": [-311, -130, -15, null], "900 K": [-363, -174, -27, null]}, "seebeck_coefficient_by_axis_microvolt_per_K": {"a": {"300 K": [-276, -110, -30, null], "600 K": [-369, -184, -64, null], "900 K": [-430, -240, -104, null]}, "c": {"300 K": [-275, -108, -30, null], "600 K": [-368, -183, -62, null], "900 K": [-427, -237, -98, null]}}, "conductivity_over_relaxation_time_1e18_per_ohm_m_s": {"300 K": [0.15, 1.4, 10, null], "600 K": [0.13, 1.3, 9.8, null], "900 K": [0.12, 1.2, 9.2, null]}, "conductivity_over_relaxation_time_by_axis_1e18_per_ohm_m_s": {"a": {"300 K": [0.14, 1.3, 9.9, null], "600 K": [0.13, 1.3, 9.6, null], "900 K": [0.12, 1.2, 9.1, null]}, "c": {"300 K": [0.15, 1.4, 10, null], "600 K": [0.14, 1.3, 10, null], "900 K": [0.13, 1.2, 9.5, null]}}, "undoped_seebeck_coefficient_microvolt_per_K": {"900 K": -520}, "undoped_seebeck_coefficient_with_scattering_by_density_of_states_microvolt_per_K": {"900 K": -878}, "undoped_seebeck_coefficient_by_axis_microvolt_per_K": {"a": {"900 K": -509}, "c": {"900 K": -542}}, "undoped_conductivity_over_relaxation_time_1e18_per_ohm_m_s": {"900 K": 0.00032}, "undoped_conductivity_over_relaxation_time_by_axis_1e18_per_ohm_m_s": {"a": {"900 K": 0.00032}, "c": {"900 K": 0.00033}}, "undoped_carriers_of_each_sign_per_cm3": {"900 K": 2100000000000000.0}, "fermi_level_above_the_conduction_band_bottom_eV": {"300 K": [-0.01, 0.08, 0.35, null], "600 K": [-0.09, 0.05, 0.33, null], "900 K": [-0.19, 0.01, 0.31, null]}, "conductivity_mass_in_electron_masses": {"300 K": [0.19, 0.21, 0.28, null], "600 K": [0.21, 0.22, 0.29, null], "900 K": [0.23, 0.24, 0.31, null]}, "seebeck_mass_in_electron_masses": {"300 K": [0.18, 0.19, 0.22, null], "600 K": [0.19, 0.19, 0.23, null], "900 K": [0.2, 0.21, 0.26, null]}, "highest_power_factor_over_relaxation_time_1e10_W_per_m_K2_s": {"300 K": 1.7, "600 K": 6.2, "900 K": 14}, "doping_at_that_power_factor_per_cm3": {"300 K": 6e+18, "600 K": 2e+20, "900 K": 3e+20}, "seebeck_coefficient_at_that_power_factor_microvolt_per_K": {"300 K": -137, "600 K": -58, "900 K": -85}, "with_a_coefficient_of_at_least_100_microvolt_per_K": {"highest_power_factor_over_relaxation_time_1e10_W_per_m_K2_s": {"600 K": 4.6, "900 K": 9.7}, "doping_at_that_power_factor_per_cm3": {"600 K": 2e+19, "900 K": 1e+20}, "seebeck_coefficient_at_that_power_factor_microvolt_per_K": {"600 K": -134, "900 K": -101}}, "gap_of_these_bands_eV": 1.6}, "ground_state": {"method": "r²SCAN", "program": "dft", "energy_above_hull_meV_per_atom": 0, "magnetic_order": "none"}, "notes_on_the_results": {"notes": ["The bands are r²SCAN's, corrected by a fit to HSE06's own levels at 42 k-points. Near the edges the fit misses a point that is left out of it by about 8 meV, on average.", "The bands have a gap of 1.60 eV, against a gap of 0.74 eV in r²SCAN with spin–orbit coupling.", "Within 0.3 eV of their bottom, the conduction bands have minima at Γ (one valley).", "The undoped values hang on the gap, and the coefficient above all on the assumption that electrons and holes have the same relaxation time. At 900 K they hold only for a perfect crystal, since a real one's defects can outnumber so few carriers. At 900 K the coefficient can be tens of μV/K off, since the sums count no state over 18 kT from the Fermi level. At 300 and 600 K the gap is too wide for the sums to give them.", "A null Seebeck coefficient at one doping is where the Fermi level would lie over 0.5 eV beyond the gap, which wasn't calculated.", "The highest power factor is sought among the dopings of 10¹⁷ to 10²¹ per cm³ that give the coefficient the carriers' own sign, and leave the Fermi level within 0.5 eV of the gap. At 600 and 900 K it is still rising at one of those limits. At 600 and 900 K its coefficient is under 100 μV/K in size, so the carriers' own conduction of heat would leave a poor thermoelectric."]}, "run_times": {"this_property": ["r²SCAN+SOC single point with band energies, 4 runs (8 atoms, 147 k-points): from 12 s (bands at 12 k-points) to 22 s (bands at 82 k-points) on 16 vCPUs (AMD EPYC), summing to 65 s.", "r²SCAN+SOC single point with band energies, 2 runs (8 atoms, 147 k-points): 21 s (bands at 6 k-points) and 22 s (bands at 8 k-points) on 4 vCPUs (AMD EPYC).", "Gaussian-process model of a hybrid's correction to the bands, 3 runs: 2 s each on 4 vCPUs (AMD EPYC), summing to 6 s.", "HSE06+SOC single point with band energies, 2 runs (8 atoms, 3×3×3 k-mesh, light settings): 94 s (bands at 16 k-points) and 2.0 min (bands at 20 k-points) on 16 vCPUs (AMD EPYC).", "BoltzTraP2, band interpolation and Boltzmann transport (8 atoms, 10 bands, 171 irreducible k-points): 12 s on 4 vCPUs (AMD EPYC).", "BoltzTraP2, band interpolation and search for valleys (8 atoms, 10 bands, 171 irreducible k-points): 12 s on 4 vCPUs (AMD EPYC).", "Together these used 79 vCPU-minutes."]}}